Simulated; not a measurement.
{"formula": "Ag2CdSnS4", "space_group": "I-42m", "property": "Seebeck coefficient against doping and temperature", "of": {"carriers": "electrons"}, "method": {"name": "Boltzmann equation at a constant relaxation time, on HSE06's bands with spin–orbit coupling, as our own script fitted them to its levels and r²SCAN's", "program": "The DFT code and BoltzTraP2 26.3.1", "known_error": "In our tests on 16 doped crystals with gaps under 1 eV in r²SCAN, it missed 66 measured coefficients by 20 μV/K in the median, and nine in ten by under 70."}, "notes": ["BoltzTraP2 interpolated the bands from 113 k-points that symmetry leaves distinct, and misses further points near the edges by about 1 meV.", "Each mass is that of one parabolic band with as many electrons and the same conductivity or Seebeck coefficient.", "The values without an axis are for grains of all orientations side by side.", "While one sign of carrier conducts, the coefficient depends on how the relaxation time changes with energy, and not on its length. The second set of values has scattering in proportion to the density of states, which in doped crystals missed measurements by more, nearly always falling short, and sometimes had the wrong sign.", "The highest power factor is sought among the dopings of 10¹⁷ to 10²¹ per cm³ that give the coefficient the carriers' own sign, and leave the Fermi level within 0.5 eV of the gap.", "Doping only moves the Fermi level in the static crystal's bands, which is crude at 10²¹ per cm³. Phonon drag and polarons are left out, and whether the crystal can be so doped or so heated isn't calculated.", "The remaining notes are on the crystal's structure and ground state.", "r²SCAN+rVV10 puts Cu's and Ag's filled d levels too high, so such a compound's gap is typically 0.6 to 1.1 eV too narrow, and can close."], "caution": "Some of these results are doubtful; see the notes after them.", "values": {"net_doping_per_cm3": [1e+18, 1e+19, 1e+20, 1e+21], "seebeck_coefficient_microvolt_per_K": {"300 K": [-268, -104, -29, null], "600 K": [-361, -177, -57, null], "900 K": [-418, -228, -85, null]}, "seebeck_coefficient_with_scattering_by_density_of_states_microvolt_per_K": {"300 K": [-216, -65, -8, null], "600 K": [-303, -124, -19, null], "900 K": [-355, -168, -32, null]}, "seebeck_coefficient_by_axis_microvolt_per_K": {"a": {"300 K": [-268, -104, -29, null], "600 K": [-360, -177, -57, null], "900 K": [-418, -228, -85, null]}, "c": {"300 K": [-269, -105, -29, null], "600 K": [-361, -178, -58, null], "900 K": [-419, -229, -86, null]}}, "conductivity_over_relaxation_time_1e18_per_ohm_m_s": {"300 K": [0.15, 1.4, 11, null], "600 K": [0.14, 1.4, 10, null], "900 K": [0.13, 1.3, 9.9, null]}, "conductivity_over_relaxation_time_by_axis_1e18_per_ohm_m_s": {"a": {"300 K": [0.16, 1.5, 11, null], "600 K": [0.14, 1.4, 10, null], "900 K": [0.13, 1.3, 10, null]}, "c": {"300 K": [0.15, 1.4, 10, null], "600 K": [0.14, 1.3, 10, null], "900 K": [0.12, 1.2, 9.6, null]}}, "undoped_seebeck_coefficient_microvolt_per_K": {"900 K": -490}, "undoped_seebeck_coefficient_with_scattering_by_density_of_states_microvolt_per_K": {"900 K": -724}, "undoped_seebeck_coefficient_by_axis_microvolt_per_K": {"a": {"900 K": -485}, "c": {"900 K": -500}}, "undoped_conductivity_over_relaxation_time_1e18_per_ohm_m_s": {"900 K": 0.0019}, "undoped_conductivity_over_relaxation_time_by_axis_1e18_per_ohm_m_s": {"a": {"900 K": 0.0019}, "c": {"900 K": 0.0018}}, "undoped_carriers_of_each_sign_per_cm3": {"900 K": 1.2e+16}, "fermi_level_above_the_conduction_band_bottom_eV": {"300 K": [-0.01, 0.09, 0.36, null], "600 K": [-0.08, 0.06, 0.35, null], "900 K": [-0.18, 0.02, 0.34, null]}, "conductivity_mass_in_electron_masses": {"300 K": [0.18, 0.2, 0.27, null], "600 K": [0.2, 0.21, 0.27, null], "900 K": [0.22, 0.22, 0.28, null]}, "seebeck_mass_in_electron_masses": {"300 K": [0.17, 0.18, 0.21, null], "600 K": [0.18, 0.18, 0.21, null], "900 K": [0.19, 0.19, 0.21, null]}, "highest_power_factor_over_relaxation_time_1e10_W_per_m_K2_s": {"300 K": 1.6, "600 K": 4.4, "900 K": 7.9}, "doping_at_that_power_factor_per_cm3": {"300 K": 6e+18, "600 K": 2e+19, "900 K": 4e+19}, "seebeck_coefficient_at_that_power_factor_microvolt_per_K": {"300 K": -132, "600 K": -136, "900 K": -137}, "gap_of_these_bands_eV": 1.31}, "structure": {"cell": {"a": 5.705, "c": 11.887}, "sites": [["Ag", "4d", 0, 0.5, 0.25], ["Cd", "2a", 0, 0, 0], ["Sn", "2b", 0, 0, 0.5], ["S", "8i", 0.24, 0.24, 0.3784]], "relaxed_in": "r²SCAN+rVV10", "starting_structure": "a calculated one from the Alexandria database"}, "ground_state": {"method": "r²SCAN+rVV10", "program": "dft", "energy_above_hull_meV_per_atom": 13, "magnetic_order": "none"}, "notes_on_the_results": {"notes": ["The bands are r²SCAN's, corrected by a fit to HSE06's own levels at 53 k-points. Near the edges the fit misses a point that is left out of it by about 2 meV, on average.", "The bands have a gap of 1.31 eV, against a gap of 0.63 eV in r²SCAN with spin–orbit coupling.", "Within 0.3 eV of their bottom, the conduction bands have minima at Γ (one valley).", "The undoped values hang on the gap, and the coefficient above all on the assumption that electrons and holes have the same relaxation time. At 900 K they hold only for a perfect crystal, since a real one's defects can outnumber so few carriers. At 300 and 600 K the gap is too wide for the sums to give them.", "A null Seebeck coefficient at one doping is where the Fermi level would lie over 0.5 eV beyond the gap, which wasn't calculated.", "The remaining notes are on the crystal's structure and ground state.", "Another structure of this formula, one from OQMD in space group Pc, lies 7 meV per atom below the crystal."]}, "run_times": {"this_property": ["r²SCAN single point, 2 runs (8 atoms): 8 s (75 k-points) and 12 s (200 k-points) on 4 vCPUs (AMD EPYC).", "r²SCAN single point with band energies, 2 runs (8 atoms, 147 k-points): 12 s (bands at 3 k-points) and 25 s (bands at 70 k-points) on 4 vCPUs (AMD EPYC).", "r²SCAN+SOC single point with band energies, 4 runs (8 atoms, 5×5×5 k-mesh): from 13 s (bands at 12 k-points) to 26 s (bands at 77 k-points) on 16 vCPUs (AMD EPYC), summing to 74 s.", "r²SCAN+SOC single point with band energies, 2 runs (8 atoms, 5×5×5 k-mesh): 21 s (bands at 2 k-points) and 23 s (bands at 5 k-points) on 4 vCPUs (AMD EPYC).", "Gaussian-process model of a hybrid's correction to the bands, 3 runs: 1 to 2 s each on 4 vCPUs (AMD EPYC), summing to 4 s.", "HSE06+SOC single point with band energies, 2 runs (8 atoms, 16 k-points, light settings): 3.3 min (bands at 28 k-points) and 4.4 min (bands at 20 k-points) on 16 vCPUs (AMD EPYC).", "BoltzTraP2, band interpolation and Boltzmann transport (8 atoms, 8 bands, 113 irreducible k-points): 6 s on 4 vCPUs (AMD EPYC).", "BoltzTraP2, band interpolation and search for valleys (8 atoms, 8 bands, 113 irreducible k-points): 7 s on 4 vCPUs (AMD EPYC).", "Together these used 2.5 vCPU-hours."]}}